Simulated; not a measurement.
{"formula": "K3Na2AgF9", "space_group": "C2/m", "property": "magnetic ordering temperature, exchange couplings and magnons", "method": {"name": "r²SCAN linear response, with a classical Monte Carlo", "program": "The DFT code and UppASD 6.0.2"}, "notes": ["These values belong to the calculated collinear order, which may well not be the real one, and another order would have others.", "The spins are turned slightly, with all the electrons free to relax, and the energy is mapped on E = −Σ J e·e over pairs of unit vectors, so a positive J favours parallel spins.", "The Curie–Weiss temperature is much rougher than an ordering temperature, and can have the wrong sign where couplings compete.", "A coupling's neighbours are the number of such pairs that an atom of its first site has, on average.", "An element's sites are numbered as they come in the structure.", "The remaining notes are on the crystal's structure and ground state.", "Without a U, r²SCAN can turn an insulating oxide or halide with moments into a metal.", "r²SCAN can give a metal moments that are too large, or that the real one lacks, and can choose the wrong order."], "caution": "Some of these results are doubtful; see the notes after them.", "values": {"curie_temperature_K": 8.9, "mean_field_temperature_K": 11, "curie_weiss_temperature_K": 11, "model_keeps_the_order": true, "magnon_bandwidth_meV": 14, "mean_spins_with_what_they_induce_μB": {"Ag": 1.0}, "chief_couplings": [{"pair": "Ag–Ag", "distance_Å": 5.97, "neighbours": 2, "J_meV": -0.58}, {"pair": "Ag–Ag", "distance_Å": 5.99, "neighbours": 4, "J_meV": 0.16}, {"pair": "Ag–Ag", "distance_Å": 7.43, "neighbours": 2, "J_meV": 0.04}, {"pair": "Ag–Ag", "distance_Å": 9.4, "neighbours": 4, "J_meV": 0.57}, {"pair": "Ag–Ag", "distance_Å": 9.53, "neighbours": 4, "J_meV": 0.03}, {"pair": "Ag–Ag", "distance_Å": 12.64, "neighbours": 4, "J_meV": 0.04}]}, "structure": {"cell": {"a": 10.394, "b": 5.97, "c": 7.426, "beta": 92}, "sites": [["K", "2a", 0, 0, 0], ["K", "4i", 0.3386, 0, 0.2757], ["Na", "4i", 0.3312, 0, 0.8253], ["Ag", "2c", 0, 0, 0.5], ["F", "2b", 0, 0.5, 0], ["F", "4e", 0.25, 0.25, 0], ["F", "4i", 0.1271, 0, 0.6958], ["F", "8j", 0.1016, 0.2398, 0.3726]], "relaxed_in": "r²SCAN", "starting_structure": "a calculated one from the Alexandria database"}, "ground_state": {"method": "r²SCAN", "program": "dft", "energy_above_hull_meV_per_atom": 37, "magnetic_order": "ferromagnetic"}, "notes_on_the_results": {"notes": ["An oxide or a halide without a gap is often a false metal, whose couplings can be far from the real crystal's.", "In this calculation it is a metal. The moment on F4 (0.16 μB) counts as induced, and not as a spin. Induced moments are by Hirshfeld's partitioning. Divalent silver is like divalent copper, for which KCuF₃ came out over four times too warm, and it has hardly been tested here.", "All of one atom's couplings add up to: Ag +2.96 meV. The model fades them out between 12 and 24 Å, and each sum is of the faded ones, though the chief couplings are given whole. Couplings that aren't listed change these sums markedly.", "In the model this order is stable against every small turn, so no spiral, canting or other order lies lower.", "Moments this small change their size as they turn, which the model leaves out, so the temperatures may be wrong by a factor of two or more.", "The magnons are from linear spin-wave theory without anisotropy, and the stiffness D of ħω = Dq² is 94 meV Å², the geometric mean of three principal values that run from 52 to 260. That is an exchange stiffness A of 0.16 pJ/m. But the long waves depend too much on distant couplings for that to be given as a value. The higher magnons would be broadened by the electrons' spin flips. The model holds these small moments at a fixed size, so its magnons may be far off.", "The response is on a k-mesh of 486 points, with a smearing of 0.1 eV.", "A metal's distant couplings converge slowly. In our test on 142 metals of up to 16 atoms, by the force theorem, a k-mesh 1.5 times as fine, with the couplings faded out by 36 Å, changed the mean-field temperature by a median 1%. It changed those stiffnesses and magnon speeds that we would give as values by a median 3%, and one in ten by over 14%, and it reversed the order's stability against small turns in 9 of the metals.", "The remaining notes are on the crystal's structure and ground state.", "The crystal's relaxation moved far from the starting structure.", "The crystal's relaxation began in space group P-3m1 with 15 atoms in the primitive cell, and didn't keep that symmetry.", "The ground state's Fermi level lies about 0.1 eV below a gap of about 0.4 eV, with 1 hole between them for every 15 atoms."]}, "run_times": {"this_property": ["r²SCAN single point (15 atoms, 72 k-points, spin-polarised, light settings): 31 s on 4 vCPUs (Intel Xeon).", "r²SCAN single point with exchange couplings (15 atoms, 486 k-points, spin-polarised): 7.9 min on 16 vCPUs (Intel Xeon).", "UppASD, classical Heisenberg Monte Carlo temperature scan with the model's ground state and spin waves (1 spin and 129 couplings per cell, supercells of some thousands of spins): 2.9 min on 2 vCPUs (Intel Xeon).", "Together these used 2.2 vCPU-hours."]}}